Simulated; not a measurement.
{"series": "Mo in place of Si at the interfaces of TiSi2 (C54)", "what_changes": "the other material or the faces that meet", "about": "These values are gathered from the members' own records, and the series may have further members that aren't given here. A pair of members is compared in the methods that have both. The methods disagree on it if two put it in opposite orders, each by more than any stated margin, and it's otherwise too close to tell if one is within that margin. Signs are counted likewise. A percentage is null where the mean size is within the margin. Agreement between methods doesn't show that they're right.", "quantities": [{"quantity": "segregation energy, in eV: the guest's lowest form at the interface less its lowest in the bulk, so negative where it's bound", "methods_and_checks": ["r²SCAN relaxations, from a learned potential's search, with the other methods as single points on those structures, scaled to their own lattices. They're at 0 K, with one guest in a small periodic cell. A guest is kept to its named sort of site, in the bulk too, though it may prefer another. In our tests on 6 cases at interfaces, twice the area moved the lowest segregation energy by 0.04 eV on average (8% of the mean size, and at most 0.11 eV), and the change in the work of separation by 0.07 eV on average (8% of the mean size, and at most 0.18 eV). Harder searches on other potentials found a form over 0.05 eV lower, in the bulk or at the interface, in none of 20 random cases, and on the faces in 4 of 20. None of those tests had a compound wire or SiO2. Too few measurements could be compared to pass or fail our segregation energies at interfaces. Against the only one, a loosely measured enthalpy at Al's interface with Al₂O₃, r²SCAN bound the guest too weakly, by 57% of the measured size."], "members": [{"member": "coincidence interface of C54 TiSi2(001) with Si-terminated 3C-SiC(111)", "note": "The clean interface already has Ti on a site of the crystal's Si (0.8 Å from the plane) and Si on a site of the crystal's Ti (1.4 Å from the plane). Sites here are named by their atoms in the clean cell. So a guest or vacancy in such an atom's place is really on the other sublattice, and its binding includes that antisite's removal, while the other element in its place restores the crystal's order.", "r²SCAN": -2.8, "PBEsol": -2.66, "RPBE": -2.63}, {"member": "coherent interface of C54 TiSi2(001) with O-terminated α-quartz SiO2(0001)", "note": "In r²SCAN, at the interface, the final single point has forces of up to 0.33 eV/Å, so the form may lie somewhat lower.", "r²SCAN": -1.42, "PBEsol": -1.27, "RPBE": -1.3}], "agreement": {"margin": 0.05, "all methods": {"on_each_member's_sign": {"agree": 2, "disagree": 0}, "on_each_pair's_order": {"agree": 1, "disagree": 0}}, "PBEsol against r²SCAN": {"on_each_member's_sign": {"agree": 2, "disagree": 0}, "on_each_pair's_order": {"agree": 1, "disagree": 0}, "mean_difference": 0.145, "mean_absolute_difference_as_percent_of_the_mean_size": 6.9, "mean_absolute_difference_in_changes_between_members_as_percent_of_their_mean_size": 0.7}, "RPBE against r²SCAN": {"on_each_member's_sign": {"agree": 2, "disagree": 0}, "on_each_pair's_order": {"agree": 1, "disagree": 0}, "mean_difference": 0.145, "mean_absolute_difference_as_percent_of_the_mean_size": 6.9, "mean_absolute_difference_in_changes_between_members_as_percent_of_their_mean_size": 3.6}}}, {"quantity": "change in the ideal work of separation, in eV for each guest, when the interface is parted into two free faces, with the guest on the face of the wire", "methods_and_checks": ["r²SCAN relaxations, from a learned potential's search, with the other methods as single points on those structures, scaled to their own lattices. They're at 0 K, with one guest in a small periodic cell. A guest is kept to its named sort of site, in the bulk too, though it may prefer another. In our tests on 6 cases at interfaces, twice the area moved the lowest segregation energy by 0.04 eV on average (8% of the mean size, and at most 0.11 eV), and the change in the work of separation by 0.07 eV on average (8% of the mean size, and at most 0.18 eV). Harder searches on other potentials found a form over 0.05 eV lower, in the bulk or at the interface, in none of 20 random cases, and on the faces in 4 of 20. None of those tests had a compound wire or SiO2. This sort missed its lab check, of the sign of a guest's effect on adhesion. With the guest in the lowest form that counted on either face, r²SCAN (in some cases r²SCAN+rVV10) had the right sign in 12 of 13 cases where it lowers a measured adhesion, and in 6 of 11 where it raises one (3 of 11 before we found values on oxides' faces unsound, and stopped counting them). With the guest kept on the wire's face those were 9 of 13 and 9 of 11. Most of the measurements are loose, and a bare face can be far more reactive than a real one."], "members": [{"member": "coincidence interface of C54 TiSi2(001) with Si-terminated 3C-SiC(111)", "note": "In r²SCAN, PBEsol and RPBE, on the faces, the cell without the guest is magnetic, and the guest can change its moments. The clean interface already has Ti on a site of the crystal's Si (0.8 Å from the plane) and Si on a site of the crystal's Ti (1.4 Å from the plane). Sites here are named by their atoms in the clean cell. So a guest or vacancy in such an atom's place is really on the other sublattice, and its binding includes that antisite's removal, while the other element in its place restores the crystal's order.", "r²SCAN": 0.71, "PBEsol": 0.66, "RPBE": 0.68}, {"member": "coherent interface of C54 TiSi2(001) with O-terminated α-quartz SiO2(0001)", "note": "In r²SCAN, at the interface, the final single point has forces of up to 0.33 eV/Å, so the form may lie somewhat lower. In r²SCAN, on the faces, the cell without the guest is magnetic, which may be an artefact. The clean TiSi2 parts more easily within itself, so this isn't where the joint would break, and its own atoms may also gain by staying on the other face. So its faces are metastable, and the value of a guest that disturbs them is unsure by up to about 1.6 eV. The bare oxygen-rich face is far more reactive than a real one, and the lowest way of pairing its oxygens wasn't searched for."}]}]}